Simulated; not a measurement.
{"formula": "Sr3MnFeO7", "space_group": "I4mm", "property": "effective masses", "method": {"name": "r²SCAN+U without spin–orbit coupling or phonons, as the bare bands' conductivity masses, averaged over each edge's carriers at 300 K", "program": "The DFT code and BoltzTraP2 26.3.1", "known_error": "We have no test on magnets, whose masses depend strongly on the functional and the U."}, "notes": ["A carrier's mass is the harmonic mean over directions.", "The distance to the next band is the least at one k-point, among the states within 0.1 eV of the edge.", "The masses are averaged over magnetic domains.", "A density-of-states mass is that of one band with both spins which would hold as many carriers.", "The moments are held in their order, which a real crystal may have lost at 300 K. Another order, even of nearly the same energy, can halve or double a heavy mass.", "These masses can depend strongly on the U, and with the same U two codes differed by a quarter in one of our tests. Real carriers in such a crystal may hop as small polarons, which are left out.", "The remaining notes are on the crystal's structure and ground state.", "In our tests on oxides, the gap in r²SCAN with a U missed measured ones by 0.5 eV on average, and was about as often too wide as too narrow.", "r²SCAN+U can choose the wrong magnetic order, or give one to a crystal that really has none."], "caution": "Some of these results are doubtful; see the notes after them.", "structure": {"cell": {"a": 3.823, "c": 20.119}, "sites": [["Sr", "2a", 0, 0, 0], ["Sr", "2a", 0, 0, 0.1827], ["Sr", "2a", 0, 0, 0.3665], ["Mn", "2a", 0, 0, 0.586], ["Fe", "2a", 0, 0, 0.7792], ["O", "2a", 0, 0, 0.4915], ["O", "2a", 0, 0, 0.6823], ["O", "2a", 0, 0, 0.8759], ["O", "4b", 0, 0.5, 0.0873], ["O", "4b", 0, 0.5, 0.2788]], "relaxed_in": "r²SCAN+U (U = 1.7 eV on Mn and 2.5 eV on Fe)", "starting_structure": "a calculated one from the Materials Project"}, "values": {"electron_mass_mₑ": 1.1, "electron_masses_by_direction_mₑ": {"in the ab plane": 0.81, "along c": 3.1}, "electron_density_of_states_mass_mₑ": 1.5, "effective_density_of_conduction_states_at_300_K_per_cm3": 4.6e+19, "distance_to_the_next_conduction_band_of_its_spin_eV": 0.14, "distance_to_the_conduction_bottom_of_the_other_spin_eV": 0.22, "hole_mass_mₑ": 0.51, "hole_masses_by_direction_mₑ": {"in the ab plane": 0.38, "along c": 1.7}, "hole_density_of_states_mass_mₑ": 1.4, "effective_density_of_valence_states_at_300_K_per_cm3": 4.3e+19, "distance_to_the_next_valence_band_of_its_spin_eV": 0.0, "distance_to_the_valence_top_of_the_other_spin_eV": 0.5}, "ground_state": {"method": "r²SCAN+U", "program": "dft", "energy_above_hull_meV_per_atom": 12, "magnetic_order": "ferrimagnetic"}, "notes_on_the_results": {"notes": ["HSE06 puts a band edge in another valley, so the masses may differ from these.", "The gap of these bands, 0.23 eV, is well under HSE06's, 0.79, but HSE06 can overstate the gaps of such compounds, so either may be the nearer.", "The real crystal may be a metal, without these band edges.", "The magnetic cell is twice as large as the crystal's primitive cell. That folds the bands, so the next band can be the same one, brought from another wavevector.", "A check of the slopes at some points suggests that the interpolation makes the holes about 8% too heavy.", "The remaining notes are on the crystal's structure and ground state.", "In its magnetic order, a distortion shifts atoms by up to 0.03 Å, which is averaged out in the structure that is given."]}, "run_times": {"this_property": ["r²SCAN+U single point with band energies, 6 runs (24 atoms, 140 k-points, spin-polarised): from 48 s (bands at 60 k-points) to 2.9 min (bands at 320 k-points) on 16 vCPUs (AMD EPYC), summing to 11 min.", "BoltzTraP2, band interpolation and Boltzmann transport (24 atoms, 6 bands, 622 irreducible k-points): 37 s on 4 vCPUs (AMD EPYC).", "Together these used 3.0 vCPU-hours."]}}